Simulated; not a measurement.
{"formula": "CaLaMg2", "space_group": "Fm-3m", "property": "relaxed structure and formation energy", "method": {"name": "r²SCAN", "program": "dft", "known_error": "On alloys and other crystals with few anions or none in our tests, it missed measured formation enthalpies by 0.05 eV per atom and volumes by 1.5% on average. Its competing phases and elements may have used any of our builds. Put on one zero, their energies agreed within 0.13 meV per atom in nine of ten, but about one magnetic run in fifty ended in another state."}, "notes": ["A learned potential took the relaxation's first steps, and DFT finished it. No distortion of lower symmetry was looked for, except any that an order of spins or orbitals brings, so the crystal may be unstable against one.", "The hull is built from a list of measured and predicted phases of these elements, in the same method. Most of those were relaxed by a learned potential and then loosely by DFT, which in a few left the potential's cell as it was.", "The states at the Fermi level are averaged over about 0.1 eV.", "The formation energy is relative to fcc Ca, double hcp La and hcp Mg.", "Our list of phases has no other structure of this formula, so none was compared.", "The relaxed crystal is itself among the listed phases, one from the Materials Project."], "structure": {"cell": {"a": 7.954}, "sites": [["Ca", "4a", 0, 0, 0], ["La", "4b", 0.5, 0.5, 0.5], ["Mg", "8c", 0.25, 0.25, 0.25]], "relaxed_in": "r²SCAN", "before_relaxation": {"source": "a calculated one from the Materials Project", "space_group": "Fm-3m", "cell": {"a": 7.942}, "sites": [["Ca", "4a", 0, 0, 0], ["La", "4b", 0.5, 0.5, 0.5], ["Mg", "8c", 0.25, 0.25, 0.25]]}}, "values": {"formation_energy_eV_per_atom": -0.12, "energy_above_hull_meV_per_atom": 0, "cohesive_energy_eV_per_atom": 2.48, "band_gap_eV": 0.0, "states_at_fermi_level_per_eV_per_atom": 1.01, "unenhanced_sommerfeld_coefficient_mJ_per_K2_per_mol_of_atoms": 2.38, "density_g_per_cm3": 3.0, "volume_Å3_per_atom": 31.45, "magnetic_order": "none", "dimensions_of_bonding": 3, "is_polar": false, "nearest_neighbours_Å": {"Ca–Mg": 3.44, "La–Mg": 3.44}, "neighbours": {"Ca": "8 Mg at 3.44 Å and 6 La at 3.98 Å", "La": "8 Mg at 3.44 Å and 6 Ca at 3.98 Å", "Mg": "4 Ca at 3.44 Å and 4 La at 3.44 Å"}, "shortest_distances_of_other_pairs_Å": {"Mg–Mg": 3.98}, "lowest_mixture_of_other_formulas": [{"formula": "LaMg2", "space_group": "Fd-3m", "share_of_atoms": 0.75, "formation_energy_eV_per_atom": -0.15, "structure_is_from": "the Materials Project"}, {"formula": "Ca", "share_of_atoms": 0.25}], "energy_above_that_mixture_meV_per_atom": -7}, "notes_on_the_results": {"notes": ["No lower state came from starting with parallel or opposed spins."]}, "run_times": {"relaxation_and_ground_state": ["The learned potential PET-MAD, first guess at the structure, which DFT may not use (4 atoms): 15 s on 4 vCPUs (AMD EPYC).", "r²SCAN single point, 8 runs: from 5 s (4 atoms, 8×8×8 k-mesh, light settings) to 15 s (8 atoms, 216 k-points, spin-polarised, light settings) on 4 vCPUs (AMD EPYC), summing to 66 s.", "r²SCAN relaxation, 2 runs (4 atoms, 4 steps): 8 s (7×7×7 k-mesh) and 13 s (12×12×12 k-mesh) on 4 vCPUs (AMD EPYC).", "r²SCAN single point with band energies (4 atoms, 7×7×7 k-mesh, bands at 72 k-points): 9 s on 4 vCPUs (AMD EPYC).", "Together these used 7.4 vCPU-minutes."]}}